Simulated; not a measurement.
{"formula": "NaPuBr6", "space_group": "R-3", "property": "refractive index and optical absorption", "method": {"name": "r²SCAN+rVV10 by independent particles, moved to HSE06's gap, without excitons, local fields, phonons or spin–orbit coupling", "program": "dft", "known_error": "We have no test on magnets, and in our tests on 54 other crystals with direct gaps over 1.2 eV, it missed the refractive index measured below the gap by 3% on average."}, "notes": ["In a magnet one shift for all transitions is crude, and those within an ion's own shell, which colour many such crystals, are missing. With Pu, spin–orbit coupling could lower the edge by anything from almost nothing to about 1.2 eV, and no value from this spectrum is corrected for that. If p, d or f levels of Pu form a band edge, spin–orbit coupling mixes them, which can brighten a weak or forbidden transition, though not one that parity forbids. r²SCAN+rVV10 misplaces the f levels of Pu, so the transitions from or to them are unreliable.", "Spin–orbit coupling, which is left out, splits a partly filled f shell, and may change the gap and this spectrum markedly.", "The onsets share the error of HSE06's gap. We have no test on such magnets, and in our tests on four magnetic dioxides of actinides HSE06 missed the measured gap by 0.3 eV on average.", "The remaining notes are on the crystal's structure and ground state.", "A partly filled 5f shell has several states in r²SCAN, and a calculation can end in one that is up to 0.1 eV per atom above the lowest, with another gap and another ranking of the magnetic orders.", "r²SCAN puts the filled 5f levels of plutonium too high and the empty ones too low, so the real gap may be much wider than r²SCAN's, as it was by 1.5 to 2 eV in our tests of three dioxides.", "r²SCAN+rVV10 can choose the wrong magnetic order, or give one to a crystal that really has none."], "caution": "Some of these results are doubtful; see the notes after them.", "structure": {"cell": {"a": 6.829, "c": 19.056}, "sites": [["Na", "3a", 0, 0, 0], ["Pu", "3b", 0, 0, 0.5], ["Br", "18f", 0.0248, 0.3326, 0.4191]], "relaxed_in": "r²SCAN+rVV10", "starting_structure": "a calculated one from the Alexandria database"}, "values": {"refractive_index_at_long_wavelengths": 2.23, "electronic_permittivity": 4.96, "refractive_index_at_589_nm": 2.02, "refractive_index_at_589_nm_by_polarisation": {"across c": 2.09, "along c": 1.85}, "birefringence_at_long_wavelengths": 0.029, "birefringence_at_589_nm": 0.4, "abbe_number": null, "onset_of_direct_absorption_at_1_per_μm_eV": 1.6, "onset_above_band_gap_eV": 0.17, "onset_of_direct_absorption_at_10_per_μm_eV": 1.76, "direct_absorption_at_589_nm_per_μm": 16, "efficiency_of_an_ideal_solar_cell_0.5_μm_thick_by_direct_absorption_percent": 27.3}, "ground_state": {"method": "r²SCAN+rVV10", "program": "dft", "energy_above_hull_meV_per_atom": 74, "magnetic_order": "antiferromagnetic"}, "notes_on_the_results": {"notes": ["Every transition is moved up by 0.66 eV, which makes the least direct gap 1.45 eV, as in HSE06. The band gap in HSE06 is 1.42 eV, and without phonons nothing is absorbed between the two.", "The transition across r²SCAN+rVV10's least direct gap is forbidden or nearly so: its Kane energy 2|p|²/m is under 0.01 eV. The first transition at that point whose mean Kane energy is 1 eV or more lies 2.69 eV higher.", "The polarisations' onsets lie close together: their spread, from where one reaches 1 per μm to where all do, is 0.04 eV.", "Up to 8 eV, the mean ε₂, smoothed by 0.1 eV, has 5 peaks, of which the lowest in energy and the most prominent are 4.1 at 1.9 eV, 3.6 at 4.2 eV, 4.2 at 5.9 eV and 2.7 at 7.1 eV.", "Light of 589 nm lies above the direct gap, so the index there is the real part of a complex one, which we haven't tested and which can change fast with the wavelength. The mean index doesn't rise from 656 nm to 486, where it is 2.25 and 2.22, so it has no Abbe number.", "Sunlight (AM1.5G) offers 31.9 mA/cm² above the band gap of 1.42 eV, of which a film 500 nm thick on a mirror, with no reflection at its front, absorbs 26.4. With only the radiative loss of a perfect absorber with that gap, a film's efficiency would be 27.3%.", "The order of its spins splits polarisations that the given structure makes alike, so the spread of the onsets is unsure, and the birefringence may owe something to that order.", "The remaining notes are on the crystal's structure and ground state.", "The ground state's moments on plutonium are the spins alone, without the orbital moments that spin–orbit coupling brings. The real moments on plutonium, and their order, may be quite different, or they may vanish."]}, "run_times": {"this_property": ["HSE06 single point with band energies, 2 runs (16 atoms, 18 k-points, bands at 9 k-points, spin-polarised): 11 to 19 min each on 32 vCPUs (AMD EPYC).", "PBEsol+U single point, 2 runs (16 atoms, 8 k-points, spin-polarised): 36 to 50 s each on 4 vCPUs (Intel Xeon).", "PBEsol+U search for the lowest filling of the orbitals (16 atoms, 8 k-points, spin-polarised, light settings): 2.7 min on 4 vCPUs (Intel Xeon).", "r²SCAN+rVV10 single point with independent-particle optics, 2 runs (16 atoms, 100 k-points, spin-polarised): 3.1 min (1 k-point for the optics, 51 empty bands) and 48 min (113 empty bands, k·p interpolation between the k-points) on 16 vCPUs (Intel Xeon).", "Together these used 30 vCPU-hours."]}}